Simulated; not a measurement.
{"formula": "RbPbClF2", "space_group": "Cmcm", "property": "refractive index and optical absorption", "method": {"name": "r²SCAN by independent particles, moved to HSE06's gap, without excitons, local fields, phonons or spin–orbit coupling", "program": "dft", "known_error": "In our tests on 54 crystals with direct gaps over 1.2 eV, it missed the refractive index measured below the gap by 3% on average, while Abbe numbers were about a quarter too high, and absorption near the edge was often only half the measured."}, "notes": ["If p, d or f levels of Pb form a band edge, spin–orbit coupling mixes them, which can brighten a weak or forbidden transition, though not one that parity forbids, and can shrink the spread between polarisations.", "The onsets share the error of HSE06's gap. In our tests on ten halides of Tl or Pb, HSE06 without spin–orbit coupling missed the measured gap by 0.3 eV on average, either way.", "In our tests on five halides of Tl or Pb, HSE06's gap with the coupling was 0.4 to 1.0 eV narrower than the measured one.", "Coordinates of k are in the reciprocal axes of the conventional cell.", "The remaining notes are on the crystal's structure and ground state.", "Without spin–orbit coupling, the gap in r²SCAN of a halide of Tl or Pb is typically about 10% too narrow.", "With spin–orbit coupling a gap in r²SCAN is usually too narrow, so it needn't be nearer the real one than the gap without."], "caution": "Some of these results are doubtful; see the notes after them.", "structure": {"cell": {"a": 6.081, "b": 13.311, "c": 5.716}, "sites": [["Rb", "4c", 0, 0.1243, 0.25], ["Pb", "4c", 0, 0.4028, 0.25], ["Cl", "4c", 0, 0.7474, 0.25], ["F", "8e", 0.2832, 0, 0]], "relaxed_in": "r²SCAN", "starting_structure": "a calculated one from the Open Quantum Materials Database"}, "values": {"refractive_index_at_long_wavelengths": 1.73, "electronic_permittivity": 2.98, "refractive_index_at_589_nm": 1.76, "refractive_index_at_589_nm_by_polarisation": {"along a": 1.75, "along b": 1.75, "along c": 1.77}, "birefringence_at_long_wavelengths": 0.025, "birefringence_at_589_nm": 0.026, "abbe_number": 34, "onset_of_direct_absorption_at_1_per_μm_eV": 5.63, "onset_above_band_gap_eV": 0.15, "onset_of_direct_absorption_at_10_per_μm_eV": 5.77, "direct_absorption_at_589_nm_per_μm": 0, "efficiency_of_an_ideal_solar_cell_0.5_μm_thick_by_direct_absorption_percent": 0.0}, "ground_state": {"method": "r²SCAN", "program": "dft", "energy_above_hull_meV_per_atom": 11, "magnetic_order": "none"}, "notes_on_the_results": {"notes": ["Every transition is moved up by 0.71 eV, which makes the least direct gap 5.48 eV, as in HSE06. That is also its band gap.", "The transition across r²SCAN's least direct gap, at a point near k = (0.38, 0, 0), is weak: its Kane energy 2|p|²/m is 0.10 eV, as a mean over polarisations (0.00 along a, 0.31 along b and 0.00 along c). The first transition at that point whose mean Kane energy is 1 eV or more lies 0.18 eV higher.", "Some polarisation reaches 1 per μm at 5.53 eV, and at 5.69 eV all of them do, a spread of 0.15 eV. By axis, it is first reached at 5.62 eV along a, 5.53 eV along b and 5.68 eV along c. In between, the strongest absorption falls back to 0.98 per μm, at 5.62 eV.", "Up to 12 eV, the mean ε₂, smoothed by 0.1 eV, has peaks of 4.3 at 6.5 eV, 3.8 at 7.7 eV, 2.8 at 10.1 eV and 2.7 at 11.1 eV.", "Spin–orbit coupling, which is left out, narrows the least direct gap by 0.41 eV, and may move the onsets by as much."]}, "run_times": {"this_property": ["HSE06 single point with band energies (10 atoms, 32 k-points, bands at 4 k-points): 15 s on 16 vCPUs (Intel Xeon).", "r²SCAN single point with independent-particle optics (10 atoms, 96 k-points, 48-point k-mesh for the optics, 88 bands, k·p interpolation between the k-points): 44 s on 4 vCPUs (Intel Xeon).", "r²SCAN single point with independent-particle optics (10 atoms, 96 k-points, 1 k-point for the optics, 26 empty bands): 19 s on 4 vCPUs (Intel Xeon).", "Together these used 8.2 vCPU-minutes."]}}